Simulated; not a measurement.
{"formula": "VO", "space_group": "Pmmn", "property": "relaxed structure and ground state", "method": {"name": "MS2", "program": "VASP 6.6.1", "in_general": "The crystal is relaxed with density functional theory in VASP, a plane-wave PAW code, using MS2, a meta-GGA functional, with spin. DFT starts from a learned potential's guess (PET-MAD or PET-OMat) where that lies near the starting structure, and from the starting structure too where the guess goes far. A few collinear magnetic orders are tried wherever a moment survives, and the relaxation keeps the starting symmetry unless such an order lowers it. All this is at 0 K, for perfectly ordered crystals, without zero-point energy, spin–orbit coupling, a Hubbard U or long-range dispersion forces. VASP gives the energies, forces and stresses, and our own optimiser moves the atoms and the cell, with the stress corrected for the finite cutoff. In our tests, runs on one structure settled in states up to 0.17 eV per atom apart, and volumes were up to 8% too small.", "caveats": ["Real VO has many of both its V and its O sites empty. This is the ideal structure, with none empty."]}, "structure": {"origin_choice": 2, "cell": {"a": 3.148, "b": 4.23, "c": 2.899}, "sites": [["V", "2a", 0.25, 0.25, 0.2022], ["O", "2b", 0.25, 0.75, 0.2937]], "relaxed_in": "MS2", "starting_structure": "a calculated one from the Materials Project", "before_relaxation": {"space_group": "Fm-3m", "cell": {"a": 4.419}, "sites": [["V", "4a", 0, 0, 0], ["O", "4b", 0.5, 0.5, 0.5]]}}, "values": {"volume_Å3_per_atom": 9.65, "density_g_per_cm3": 5.76, "formation_energy_eV_per_atom": -2.145, "band_gap_eV": 1.63, "least_direct_gap_eV": 1.71, "magnetic_order": "antiferromagnetic", "net_spin_moment_μB_per_formula_unit": 0.0, "largest_atomic_spin_moment_μB": 1.99}, "notes_on_the_results": {"notes": ["Relaxed VO: space group Pmmn, 4 atoms in the primitive cell, 9.65 Å³ per atom, 5.76 g/cm³", "The crystal began in space group Fm-3m with 2 atoms in the primitive cell, and lost some of that symmetry.", "Neighbours: V has 6 O (4 at 2.13 and 2 at 2.15 Å) [VO₆ octahedron, angles 85 to 95°]. O has 6 V (4 at 2.13 and 2 at 2.15 Å). The shortest V–V distance is 2.89 Å.", "Formation energy: −2.145 eV per atom, from bcc V (space group Im-3m) and O₂ molecules.", "Magnetism: antiferromagnetic, with no net moment. Spins are opposed in all of the V–V pairs at 2.89 Å and in none at 3.15 Å. The spins form (001) layers 1.2 to 1.7 Å apart, two up and two down. In the usual cubic axes of the undistorted crystal, they are (110) layers. The pairs that O bridges at over 140° are V–O–V at 4.23 Å (166°), all parallel; and V–O–V at 4.28 Å (180°), all opposed. The moments within atomic spheres, whose radii are about 0.4 of each atom's shortest bond and so grow with it, are V ±1.99 μB.", "This is the lowest state found from nine collinear starts. On the structure relaxed from parallel spins, rougher runs with fewer k-points give the states these energies in meV per V, by the share of V–V pairs that are opposed: 2/3 at 3.07 Å and 1/3 at 4.35 Å, −399; 2/3 at 3.07 Å and none at 4.35 Å, −366; 7/12 at 3.07 Å and half at 4.35 Å, −355; this order (half at 3.07 Å and 2/3 at 4.35 Å), −331; half at 3.07 Å and all at 4.35 Å, −325; parallel, 0. With each relaxed and with the full k-points, this state lies 471 meV per V below parallel spins. The order that is lowest in the list was relaxed too, and ended clearly higher. The list leaves out further states, from −224 up. In the list, the state at 0 is a metal.", "Band gap (MS2): 1.63 eV, indirect. The least direct gap is 1.71 eV. That is in the zone of the magnetic cell, which is twice as large as the crystal's primitive cell and folds its bands."]}, "run_times": {"this_calculation": ["The learned potential PET-OMat, first guess at the structure, which DFT may not use (2 atoms): 6 s on 4 vCPUs (AMD EPYC).", "VASP, MS2 single point, 15 runs: from 22 s (2 atoms, 9×9×9 k-mesh, light settings) to 8.8 min (8 atoms, 240 k-points, spin-polarised) on 4 vCPUs, summing to 50 min.", "The learned potential PET-OMat, finite-difference Hessian to precondition DFT's relaxation, 11 runs: from 9 s to 11 s (both of those: 8 atoms) on 4 vCPUs (Intel Xeon), summing to 1.9 min.", "VASP, MS2 relaxation, 4 runs (spin-polarised): from 1.8 min (2 atoms, 13×13×13 k-mesh, 2 steps) to 5.2 min (4 atoms, 108 k-points, 5 steps) on 4 vCPUs (Intel Xeon), summing to 16 min.", "VASP, MS2 relaxation, 7 runs (spin-polarised): from 4.3 min (2 atoms, 17×17×17 k-mesh, 3 steps) to 12 min (8 atoms, 256 k-points, 5 steps) on 16 vCPUs, summing to 49 min.", "VASP, MS2 single point with band energies (8 atoms, 240 k-points, bands at 239 k-points, spin-polarised): 12 min on 16 vCPUs (AMD EPYC).", "Together these used 21 vCPU-hours."]}}